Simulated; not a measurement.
{"formula": "BaGa2UBr8", "space_group": "P2/m", "property": "magnetic ground state among collinear orders", "method": {"name": "r²SCAN+U (U = 1 eV on uranium)", "program": "dft", "known_error": "On oxides and halides of Ce and uranium we have tested it on only two measured magnets, which are too few to give its error."}, "notes": ["The moments are spins alone, and a site's is that within a sphere whose radius is about 0.4 of its atom's shortest bond.", "A label such as Br2 counts that element's sites, in the structure's order.", "The values with spin–orbit coupling rest on a further run, with no atom moved and the spins started along c. All the others leave it out. A small change in an actinide's spin doesn't show that the coupling matters little.", "The moments on uranium are the spins alone, without the orbital moment, which opposes the spin and is usually as large or larger. The real moments on uranium, and their order, may be quite different, or they may vanish.", "In our tests on UO₂, CeO₂ and CeF₃, the gap in r²SCAN+U was about 1 to 3 eV too narrow (against the measured gaps in Chen and Kaltsoyannis, J. Phys. Chem. C 126, 11426, 2022; Lukens et al., Chemical Science, 2023; and Itoh et al., Journal of Luminescence, 2009)."], "caution": "Some of these results are doubtful; see the notes after them.", "structure": {"cell": {"a": 7.177, "b": 9.234, "c": 7.067, "beta": 91.84}, "sites": [["Ba", "1a", 0, 0, 0], ["Ga", "2l", 0.5, 0.2331, 0.5], ["U", "1b", 0, 0.5, 0], ["Br", "2m", 0.2641, 0, 0.374], ["Br", "2n", 0.2103, 0.5, 0.3275], ["Br", "4o", 0.2357, 0.2794, 0.8609]], "relaxed_in": "r²SCAN+U (U = 1 eV on uranium)", "starting_structure": "a calculated one from the Alexandria database"}, "values": {"magnetic_order": "ferromagnetic", "kind_of_order_is_decided_in_this_method": false, "net_moment_μB_per_formula_unit": 2.0, "magnetisation_T": 0.05, "site_moments_μB": {"U": 1.97, "Br2": -0.05}, "with_spin_orbit": {"sizes_of_spin_moments_μB": {"U": 1.86}, "net_spin_moment_μB_per_formula_unit": 1.91}, "without_it_on_the_same_k_points": {"sizes_of_spin_moments_μB": {"U": 1.97}, "net_spin_moment_μB_per_formula_unit": 2.0}, "list_of_orders": [{"order": "spins opposed in none of the U–U pairs at 7.07 Å, all at 7.18 Å and all at 9.23 Å", "energy_meV_per_magnetic_atom": -0.1}, {"order": "spins opposed in all of the U–U pairs at 7.07 Å, all at 7.18 Å and none at 9.23 Å", "energy_meV_per_magnetic_atom": -0.1}, {"order": "spins opposed in all of the U–U pairs at 7.07 Å, all at 7.18 Å and all at 9.23 Å", "energy_meV_per_magnetic_atom": 0.0}, {"order": "spins opposed in all of the U–U pairs at 7.07 Å, none at 7.18 Å and all at 9.23 Å", "energy_meV_per_magnetic_atom": 0.0}, {"order": "parallel spins", "energy_meV_per_magnetic_atom": 0}]}, "ground_state": {"method": "r²SCAN+U", "program": "dft", "energy_above_hull_meV_per_atom": 134}, "notes_on_the_results": {"notes": ["By their coarse meshes of k-points, the list's energies can be several meV off.", "The magnetic order is undecided, since the lowest states are too close to rank with confidence. One of them has opposed spins and no net moment, and the values are for another. The spins lie 7.1 Å or more apart and hardly couple, so they would be paramagnetic at all but the lowest temperatures.", "This is the lowest state found from nine collinear starts. The list's distances and energies, per U, are from rougher runs with fewer k-points, on the structure relaxed from parallel spins. With the full k-points, and relaxed only where that promised a gain, the best other state lies within 0.1 meV per U of it. The gap depends on the order: in r²SCAN+U and on the same k-points, another state, with opposed spins and no net moment, has a gap that is 0.06 eV wider. The list leaves out further states, from 0.0 up.", "The electrons with a U may settle in several states, and this is the lowest that a search found in this cell."]}}